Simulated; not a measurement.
{"reaction": "[Zn(H₂O)₆]²⁺ + C₅H₈NO₂⁻ ⇌ [Zn(C₅H₈NO₂)(H₂O)₄]⁺ + 2 H₂O", "what": "Binding of C₅H₈NO₂⁻, to give Zn(II) with 1 × L-prolinate, at a net charge of +1", "ligand": {"name": "L-prolinate", "as_a_neutral_molecule": "C₅H₉NO₂", "SMILES_without_its_movable_protons,_and_with_its_donors_numbered": "[O-:2]C(=[O:3])[C@@H]1CCC[NH:1]1"}, "about": "An equilibrium in water at 25 °C and infinite dilution, of the sort that decides what wet etches, cleans and polishes dissolve and keep in solution. A complex here has one central atom, and is given in its lowest form found, with whatever number of bound waters that has. Ions and ligands are crossed to fill series, so many of these species would really precipitate, polymerise or react further, or form too slowly to be seen, and none of that is considered.", "series": ["Binding of C₅H₈NO₂⁻, to give M(II) with 1 × L-prolinate, at a net charge of +1", "Binding of L, with a charge of −1, to give Zn(II) with 1 × L, at a net charge of +1", "Binding of C₅H₈NO₂⁻, to give Zn(II) with n × L-prolinate, at a net charge of +2 − n"], "method": {"solvent": "There are two models of the water, both inside a continuum. The fuller one gives each solute 12 explicit outer waters, beyond any that are bound to its centre. The other has no outer waters. The continuum has no hydrogen bonds, and hydrates small or highly charged ions too weakly, so without outer waters a reaction that neutralises charge is often too favourable by many powers of ten.", "structures": "The learned potential OrbMol-v2, with a cheap continuum and corrections from DFT, searched the number of bound waters, the donors, the protons' places, the shape and the conformation. The lowest forms were then relaxed in B3LYP-D4 by PySCF, in C-PCM water with SMD's radii, with def2-SVP on H to F, def2-TZVP on heavier atoms (less the main groups' f functions), and diffuse functions on N, chalcogens and halogens. They were ranked by their free energy in ωB97M-V, the main method, less 8 kJ/mol for each bound water, which is our estimate of its gain from outer waters. The lowest was given outer waters, as were any close second and any likely form with one or two more bound waters, which may last only among outer ones. The lowest of those was then taken, by that method and the potential's vibrations, or by DFT's own where those were in doubt. It's used in every method. The model with no outer waters uses the form from which that cluster was begun, which needn't be its own lowest. Except under its clusters, a species is described below as it is with no outer waters.", "outer_waters": "The learned potential searched about 250 arrangements of the outer waters on that form, and B3LYP-D4 relaxed the whole of the likeliest cluster in which the solute keeps its protons and ligands. Its vibrations are from one-sided differences of DFT's forces, less the potential's estimate of their anharmonic error. A solute X has the chemical potential of X(H₂O)₁₂, less that of (H₂O)₁₂ at a twelfth of the liquid's concentration. One minimum so stands for the liquid's many arrangements. Bound waters may come off as it relaxes, which leaves more than 12 outer ones, and those further ones are subtracted at water's own chemical potential. The solute's conformation isn't searched again among the waters, so it may keep an inner hydrogen bond that they would really open. A free ligand, or an ion with only water's ligands, usually has the mean of two or three independent searches. Any CCSD(T) value with outer waters is ωB97M-V's, plus what CCSD(T) changes in the reaction without them, in which each proton is for this counted as H₃O⁺ less H₂O. There is none if a species has another form among the waters.", "free_energies": "All methods share the terms for nuclear motion: a rigid rotor with B3LYP-D4's unscaled harmonic vibrations, from differences of its forces, with Grimme's free-rotor entropy for modes under about 100 cm⁻¹. Small imaginary wavenumbers, which waters' nearly free turns often give, count as real. The terms include the spin's multiplicity and the symmetry number, which for a complex and its clusters is that of its donors on the nearest ideal polyhedron, halved if it's chiral and its ligand isn't. A linear complex has the whole molecule's, if that is larger. Other forms, conformers and orbital degeneracy aren't counted. Solutes are at 1 mol/L, and water is the pure liquid.", "energies": "Final energies are single points by PySCF, in the def2-TZVPD basis with density fitting, in SMD's continuum of water at 25 °C, with SMD18's radii for Br and I and at least 2 Å for each metal. Elements past Kr have def2's scalar-relativistic core potentials, and there is no other relativity, no spin–orbit coupling and no counterpoise correction. The second continuum is C-PCM, with 1.2 times the van der Waals radii (1.32 Å for H, and at least 2.4 Å for metals) and no surface tensions. The values in a vacuum are on the same structures. There most ions with two or more negative charges don't bind their last electrons, which only the basis holds in.", "water": "With outer waters, a water molecule's chemical potential is the step from (H₂O)₁₂ to (H₂O)₁₃, by the means of about 16 searches of each. Without them, it's that of one molecule in the continuum, at 55.34 mol/L.", "properties": "Charges, spins and Wiberg's bond orders are of ωB97M-V's orbitals in SMD, in intrinsic atomic orbitals that are built on the free atoms' Hartree–Fock orbitals. The frontier levels are that calculation's too, where the lowest empty one is often a diffuse state, and the dipole is about the centre of mass.", "tests": "Of 464 species that were searched again with twice the starts, 13 came out over 14 kJ/mol lower with outer waters, which is 2.5 powers of ten in a constant, and 13 as much higher. The largest fall was 25 kJ/mol. Of 925 searches of outer waters on ions that had several, 1 ended over 25 kJ/mol above their middle one, or the lower of two. Such a stray is left out, but wouldn't be noticed in a complex with a ligand, which nearly always has only one. In 189 reactions with no outer waters, ωB97M-V/def2-QZVPPD was 2.9 kJ/mol from the main method on average (4.2% of their free energies' mean size). In 189 reactions with no outer waters, ωB97M-V by Psi4 was 0.9 kJ/mol from the main method on average (1.3% of their free energies' mean size).", "runs": "The runs below include those on rival forms, whose warnings needn't apply to the forms that are used."}, "results": [{"model": "with 12 outer waters", "equation": "[Zn(H₂O)₆]²⁺ + C₅H₈NO₂⁻ ⇌ [Zn(C₅H₈NO₂)(H₂O)₄]⁺ + 2 H₂O", "known_error": "Against 553 binding constants that were measured, or follow from measured constants, ωB97M-V's values with 12 outer waters were 2.5 powers of ten off on average (50% of their mean size), with a mean error of +1.8. The other methods' average misses were: PBE0-D3(BJ) 3.3, r²SCAN-D4 2.9, CCSD(T) 2.5 (on 131). Between like-charged cases that differ only in the ion or the ligand, the 2741 changes were off by 67% of their measured mean size, and 92% of the 1754 of a power of ten or more had the right sign. Within one oxidation state, the 2708 changes were off by 67% of their measured mean size, and 92% of the 1736 of a power of ten or more had the right sign. The check of ωB97M-V, whose marks were 2 powers of ten, 50% and 85%, was missed. For the 172 with a ligand that we class, like this one, as binding by two donors, the mean error was +2.3, with a standard deviation of 1.8. For the 137 with this case's charges, the mean error was +1.3, with a standard deviation of 2.0. For the 45 with this ion, the mean error was +2.7, with a standard deviation of 2.1. Too few have this ligand to give an error for those.", "scatter": "Independent searches of one solute's outer waters scatter by about 6 kJ/mol, which here is a standard deviation of about 1.3 in the value.", "log₁₀ K of binding": {"ωB97M-V": 7.8, "PBE0-D3(BJ)": 9.0, "r²SCAN-D4": 7.4}, "agreement": "The 3 methods agree in sign, and span 1.6, or 21% of ωB97M-V's value. They share the structures and the model of the water, whose errors aren't in that spread."}, {"model": "with no outer waters", "equation": "[Zn(H₂O)₆]²⁺ + C₅H₈NO₂⁻ ⇌ [Zn(C₅H₈NO₂)(H₂O)₄]⁺ + 2 H₂O", "known_error": "Against 553 binding constants that were measured, or follow from measured constants, ωB97M-V's values with no outer waters were 9.3 powers of ten off on average (185% of their mean size), with a mean error of +9.3. The other methods' average misses were: PBE0-D3(BJ) 10.0, r²SCAN-D4 10.1, LC-ωPBE-D3(BJ) 10.4, CCSD(T) 9.1 (on 188). Between like-charged cases that differ only in the ion or the ligand, the 2741 changes were off by 121% of their measured mean size, and 93% of the 1754 of a power of ten or more had the right sign. Within one oxidation state, the 2708 changes were off by 120% of their measured mean size, and 93% of the 1736 of a power of ten or more had the right sign. The check of ωB97M-V, whose marks were 2 powers of ten, 50% and 85%, was missed. For the 172 with a ligand that we class, like this one, as binding by two donors, the mean error was +9.8, with a standard deviation of 4.6. For the 137 with this case's charges, the mean error was +7.7, with a standard deviation of 4.2. For the 45 with this ion, the mean error was +8.0, with a standard deviation of 5.3. Too few have this ligand to give an error for those.", "log₁₀ K of binding": {"ωB97M-V": 12.6, "PBE0-D3(BJ)": 13.1, "r²SCAN-D4": 12.4, "LC-ωPBE-D3(BJ)": 14.1}, "agreement": "The 4 methods agree in sign, and span 1.7, or 13% of ωB97M-V's value. They share the structures and the model of the water, whose errors aren't in that spread.", "in_another_continuum": {"ωB97M-V in C-PCM": 17.0}}], "free_energy's_parts_kJ_per_mol": {"ωB97M-V energy in a vacuum": -781.7, "ωB97M-V SMD solvation": 713.9, "B3LYP-D4 nuclear motion, with spin and symmetry": -4.1, "total with no outer waters": -71.9, "ωB97M-V change to the model with outer waters": 27.2, "total with 12 outer waters": -44.8}, "species": [{"species": "[Zn(H₂O)₆]²⁺", "spin": "singlet", "coordination_number": 6, "shape": "octahedral", "bonds_to_the_centre": [{"donor": "H₂O", "B3LYP-D4_lengths_Å": [2.12, 2.12, 2.121, 2.125, 2.128, 2.128], "ωB97M-V_bond_orders": [0.11, 0.11, 0.11, 0.11, 0.11, 0.11]}], "ωB97M-V_charges_e": {"Zn": 1.58, "H₂O, on average": 0.07}, "most_positive_proton": {"on": "O", "ωB97M-V_charge_e": 0.436, "B3LYP-D4_bond_length_Å": 0.971}, "ωB97M-V_levels_eV": {"highest filled": -12.048, "lowest empty": 0.319}, "ωB97M-V_dipole_D": 6.14, "ωB97M-V_SMD_solvation_energy_kJ_per_mol": -912.2, "B3LYP-D4_zero_point_energy_kJ_per_mol": 382.4, "B3LYP-D4_symmetric_stretch_of_the_bonds_to_the_centre_cm⁻¹": 347, "symmetry_number": 24, "searched": {"relaxations by the learned potential": 264, "constitutions ranked by DFT": 9, "forms that DFT began to relax": 6}, "other_forms": [{"form": "[Zn(H₂O)₅]²⁺", "spin": "singlet", "shape": "trigonal bipyramidal", "donors": {"H₂O": 5}, "free_energy_above_it_with_no_outer_waters_kJ_per_mol": {"ωB97M-V": 15.4, "PBE0-D3(BJ)": 12.4, "r²SCAN-D4": 18.5, "LC-ωPBE-D3(BJ)": 10.0}}], "its_clusters_with_outer_waters": [{"hydrogen_bonds_given_to_the_outer_waters": 12, "hydrogen_bonds_taken_from_them": 5, "ωB97M-V_charge_on_them_e": 0.56, "B3LYP-D4_bonds_to_the_centre_Å": {"H₂O": [2.102, 2.126, 2.15, 2.161, 2.169, 2.171]}, "ωB97M-V_chemical_potential_less_that_with_no_outer_waters_kJ_per_mol": -14.2}, {"hydrogen_bonds_given_to_the_outer_waters": 12, "hydrogen_bonds_taken_from_them": 5, "ωB97M-V_charge_on_them_e": 0.54, "B3LYP-D4_bonds_to_the_centre_Å": {"H₂O": [2.125, 2.137, 2.139, 2.141, 2.162, 2.184]}, "ωB97M-V_chemical_potential_less_that_with_no_outer_waters_kJ_per_mol": -15.3}, {"hydrogen_bonds_given_to_the_outer_waters": 11, "hydrogen_bonds_taken_from_them": 4, "ωB97M-V_charge_on_them_e": 0.56, "B3LYP-D4_bonds_to_the_centre_Å": {"H₂O": [2.119, 2.123, 2.126, 2.138, 2.162, 2.198]}, "ωB97M-V_chemical_potential_less_that_with_no_outer_waters_kJ_per_mol": -17.9}]}, {"species": "C₅H₈NO₂⁻", "spin": "singlet", "most_positive_proton": {"on": "N", "ωB97M-V_charge_e": 0.29, "B3LYP-D4_bond_length_Å": 1.019}, "ωB97M-V_most_negative_donor's_charge_e": -0.79, "ωB97M-V_levels_eV": {"highest filled": -8.525, "lowest empty": 1.207}, "ωB97M-V_dipole_D": 11.22, "ωB97M-V_SMD_solvation_energy_kJ_per_mol": -295.2, "B3LYP-D4_zero_point_energy_kJ_per_mol": 343.4, "symmetry_number": 1, "searched": {"relaxations by the learned potential": 176, "constitutions ranked by DFT": 1, "forms that DFT began to relax": 3}, "its_clusters_with_outer_waters": [{"hydrogen_bonds_given_to_the_outer_waters": 0, "hydrogen_bonds_taken_from_them": 6, "ωB97M-V_charge_on_them_e": -0.45, "ωB97M-V_chemical_potential_less_that_with_no_outer_waters_kJ_per_mol": -16.0}, {"hydrogen_bonds_given_to_the_outer_waters": 0, "hydrogen_bonds_taken_from_them": 6, "ωB97M-V_charge_on_them_e": -0.45, "ωB97M-V_chemical_potential_less_that_with_no_outer_waters_kJ_per_mol": -12.0}, {"hydrogen_bonds_given_to_the_outer_waters": 0, "hydrogen_bonds_taken_from_them": 7, "ωB97M-V_charge_on_them_e": -0.48, "ωB97M-V_chemical_potential_less_that_with_no_outer_waters_kJ_per_mol": -19.4}]}, {"species": "[Zn(C₅H₈NO₂)(H₂O)₄]⁺", "spin": "singlet", "coordination_number": 6, "shape": "octahedral", "opposite_each_other": ["H₂O and H₂O", "H₂O and amine N of C₅H₈NO₂", "H₂O and carboxyl O of C₅H₈NO₂"], "bonds_to_the_centre": [{"donor": "carboxyl O of C₅H₈NO₂", "B3LYP-D4_lengths_Å": [2.058], "ωB97M-V_bond_orders": [0.13]}, {"donor": "amine N of C₅H₈NO₂", "B3LYP-D4_lengths_Å": [2.108], "ωB97M-V_bond_orders": [0.16]}, {"donor": "H₂O", "B3LYP-D4_lengths_Å": [2.153, 2.155, 2.182, 2.195], "ωB97M-V_bond_orders": [0.1, 0.11, 0.09, 0.09]}], "ωB97M-V_charges_e": {"Zn": 1.55, "C₅H₈NO₂": -0.81, "H₂O, on average": 0.06}, "most_positive_proton": {"on": "O", "ωB97M-V_charge_e": 0.432, "B3LYP-D4_bond_length_Å": 0.971}, "ωB97M-V_levels_eV": {"highest filled": -9.772, "lowest empty": 0.378}, "ωB97M-V_dipole_D": 21.65, "ωB97M-V_SMD_solvation_energy_kJ_per_mol": -431.9, "B3LYP-D4_zero_point_energy_kJ_per_mol": 607.8, "symmetry_number": 1, "searched": {"relaxations by the learned potential": 220, "constitutions ranked by DFT": 32, "forms that DFT began to relax": 9}, "other_forms": [{"form": "[Zn(C₅H₈NO₂)(H₂O)₃]⁺", "spin": "singlet", "shape": "trigonal bipyramidal", "donors": {"carboxyl O of C₅H₈NO₂": 1, "amine N of C₅H₈NO₂": 1, "H₂O": 3}, "free_energy_above_it_with_no_outer_waters_kJ_per_mol": {"ωB97M-V": 3.2, "PBE0-D3(BJ)": -1.1, "r²SCAN-D4": 4.4, "LC-ωPBE-D3(BJ)": -3.4}}, {"form": "[Zn(C₅H₈NO₂)(H₂O)₂]⁺", "spin": "singlet", "shape": "tetrahedral", "donors": {"carboxyl O of C₅H₈NO₂": 1, "amine N of C₅H₈NO₂": 1, "H₂O": 2}, "free_energy_above_it_with_no_outer_waters_kJ_per_mol": {"ωB97M-V": 18.5, "PBE0-D3(BJ)": 10.9, "r²SCAN-D4": 23.1, "LC-ωPBE-D3(BJ)": 6.3}}], "B3LYP-D4_harmonic_wavenumbers_cm⁻¹": "15 44 67 72 79 88 89 102 112 119 125 140 144 152 172 203 207 232 242 266 276 313 316 385 392 408 418 428 458 522 526 537 577 592 644 707 789 864 880 891 930 951 985 1015 1039 1086 1103 1192 1212 1241 1277 1320 1334 1346 1366 1398 1428 1444 1454 1470 1574 1578 1579 1595 1614 3047 3051 3076 3077 3113 3132 3136 3530 3749 3751 3753 3754 3824 3828 3831 3831", "B3LYP-D4_atoms_Å": "Zn 0.000 0.000 0.000; O 0.203 -2.047 0.076; C -0.038 -2.586 1.209; O 0.039 -3.811 1.431; C -0.457 -1.682 2.376; C -1.896 -1.956 2.857; C -2.290 -0.634 3.519; C -1.689 0.401 2.566; N -0.428 -0.222 2.052; H 0.248 -1.882 3.198; H -1.940 -2.821 3.533; H -2.550 -2.161 1.993; H -3.377 -0.514 3.635; H -1.825 -0.554 4.515; H -2.369 0.588 1.723; H -1.456 1.364 3.040; H 0.366 0.197 2.537; O 0.573 0.080 -2.076; O -2.045 -0.214 -0.731; O -0.241 2.139 -0.010; O 2.132 0.327 0.407; H 1.366 0.610 -2.261; H -0.110 0.419 -2.677; H -2.157 -1.014 -1.269; H -2.362 0.515 -1.288; H -0.383 2.514 -0.895; H -0.978 2.472 0.528; H 2.691 -0.395 0.076; H 2.503 1.134 0.015", "its_clusters_with_outer_waters": [{"hydrogen_bonds_given_to_the_outer_waters": 9, "hydrogen_bonds_taken_from_them": 5, "ωB97M-V_charge_on_them_e": 0.26, "B3LYP-D4_bonds_to_the_centre_Å": {"carboxyl O of C₅H₈NO₂": [2.109], "amine N of C₅H₈NO₂": [2.139], "H₂O": [2.14, 2.141, 2.144, 2.214]}, "ωB97M-V_chemical_potential_less_that_with_no_outer_waters_kJ_per_mol": -22.5}], "the_first_cluster's_B3LYP-D4_atoms_Å": "Zn 0.000 0.000 0.000; O 0.308 -2.040 0.439; C -0.039 -2.421 1.606; O 0.025 -3.603 2.011; C -0.572 -1.377 2.587; C -2.049 -1.602 2.965; C -2.483 -0.212 3.436; C -1.784 0.713 2.435; N -0.507 0.020 2.078; H 0.049 -1.465 3.493; H -2.160 -2.384 3.728; H -2.624 -1.904 2.075; H -3.574 -0.077 3.440; H -2.109 -0.027 4.457; H -2.397 0.836 1.533; H -1.562 1.711 2.835; H 0.264 0.495 2.547; O 0.636 -0.175 -2.036; O -1.999 -0.499 -0.582; O -0.443 2.084 -0.241; O 2.112 0.494 0.443; H 1.608 -0.260 -2.188; H 0.223 -0.853 -2.628; H -2.169 -1.282 -1.162; H -2.530 0.256 -0.915; H -0.020 2.425 -1.069; H -0.127 2.662 0.505; H 2.710 -0.282 0.317; H 2.474 1.187 -0.160; O 3.182 2.212 -1.449; H 3.990 2.723 -1.297; H 3.449 1.412 -1.961; O 1.733 -3.842 -3.511; H 1.911 -3.766 -2.536; H 2.549 -3.547 -3.943; O 0.707 2.593 -2.651; H 0.585 1.623 -2.724; H 1.631 2.665 -2.326; O 3.796 -1.597 -0.180; H 4.615 -1.839 0.277; H 3.297 -2.439 -0.350; O -0.297 -2.096 -3.719; H 0.457 -2.748 -3.734; H -0.449 -1.832 -4.639; O -3.046 2.002 -1.154; H -3.712 2.270 -0.503; H -2.178 2.207 -0.735; O 0.402 3.575 1.838; H 0.918 4.347 1.561; H 1.050 2.976 2.286; O 3.363 -0.277 -2.502; H 3.700 -0.818 -1.747; H 3.732 -0.664 -3.310; O 2.042 1.664 2.896; H 2.899 1.879 3.293; H 2.241 1.209 2.041; O -2.352 -2.736 -2.067; H -1.663 -2.584 -2.759; H -3.191 -2.794 -2.548; O 2.102 -3.572 -0.845; H 2.046 -4.411 -0.330; H 1.369 -3.027 -0.454; O 1.524 -5.591 0.930; H 0.937 -6.277 0.578; H 0.919 -4.902 1.311"}], "run_times": ["a search by a learned potential (OrbMol-v2, with a cheap continuum), with single points by B3LYP-D4 in C-PCM water in PySCF, 3 runs (3 to 22 atoms): 18 to 226 s each on 8 vCPUs (AMD EPYC).", "relaxation of the likeliest forms by B3LYP-D4 in C-PCM water, in PySCF, 2 runs (19 to 23 atoms): 172 to 412 s each on 8 vCPUs (AMD EPYC).", "a search by a learned potential (OrbMol-v2, with a cheap continuum), with single points and forces by B3LYP-D4 in C-PCM water in PySCF (19 atoms): 164 s on 8 vCPUs (AMD EPYC).", "relaxation of the likeliest forms by B3LYP-D4 in C-PCM water, in PySCF, 2 runs (3 to 16 atoms): 17 to 115 s each on 4 vCPUs (AMD EPYC).", "vibrations by B3LYP-D4 in C-PCM water, in PySCF (3 atoms): 5 s on 4 vCPUs (AMD EPYC).", "def2-TZVPD single points in PySCF, in four functionals in SMD water, and in ωB97M-V also in C-PCM and a vacuum, 8 runs (3 to 26 atoms): 11 to 1,025 s each on 4 vCPUs (AMD EPYC).", "vibrations by B3LYP-D4 in C-PCM water, in PySCF, 6 runs (16 to 29 atoms): 117 to 1,212 s each on 16 vCPUs (AMD EPYC).", "a search of outer waters by a learned potential (OrbMol-v2, with a cheap continuum), 7 runs (52 to 65 atoms): 774 to 1,515 s each on 32 vCPUs (AMD EPYC).", "relaxation with outer waters by B3LYP-D4 in C-PCM water, in PySCF, 6 runs (52 to 55 atoms): 549 to 756 s each on 16 vCPUs (AMD EPYC).", "vibrations with outer waters by B3LYP-D4 in C-PCM water, in PySCF, 16 runs (52 to 65 atoms): 1,234 to 3,219 s each on 32 vCPUs (AMD EPYC, Intel Xeon).", "def2-TZVPD single points in PySCF, in three functionals in SMD water, 6 runs (52 to 55 atoms): 971 to 1,275 s each on 16 vCPUs (AMD EPYC, Intel Xeon).", "a search by a learned potential (OrbMol-v2, with a cheap continuum), with single points and forces by B3LYP-D4 in C-PCM water in PySCF (32 atoms): 705 s on 16 vCPUs (Intel Xeon).", "relaxation of the likeliest forms by B3LYP-D4 in C-PCM water, in PySCF (32 atoms): 1,025 s on 16 vCPUs (AMD EPYC).", "def2-TZVPD single points in PySCF, in four functionals in SMD water, and in ωB97M-V also in C-PCM and a vacuum, 2 runs (29 to 32 atoms): 786 to 874 s each on 8 vCPUs (AMD EPYC).", "relaxation with outer waters by B3LYP-D4 in C-PCM water, in PySCF (65 atoms): 826 s on 32 vCPUs (AMD EPYC).", "def2-TZVPD single points in PySCF, in three functionals in SMD water (65 atoms): 1,413 s on 32 vCPUs (Intel Xeon)."]}